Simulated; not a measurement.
{"formula": "Bi3(TeO6)(BO3)", "space_group": "P6_3", "property": "point defect", "of": {"defect": "O vacancy", "site": ["O", "6c", 0.2141, 0.7538, 0.3395]}, "method": {"name": "r²SCAN supercell at one k-point, searched from several starting structures in PBEsol, corrected for its size, and set against HSE06's band edges", "program": "VASP 6.6.1, with our DFT code for the band edges and the permittivity, and pydefect 0.10.1 for the correction", "known_error": "Seven anion vacancies' levels were 0.6 eV from measured ones on average; formation energies were 0.5 eV off for Schottky and Frenkel pairs, nearly all in halides, and a like calculation of neutral oxygen vacancies was 0.8 eV off."}, "notes": ["Charges from +2 to 0 were calculated, in a supercell of 84 atoms whose images lie 10.6 Å apart. There, at one mean-value k-point, away from Γ, VASP relaxed nine defect structures with PBEsol, and then, with r²SCAN, the best at each charge that the defect held. A relaxation stops, often at its first step in the second functional, once it is predicted to gain under 4 meV more in the first or 8 meV in the second, and that gain is counted. One that runs out of steps may have up to 50 meV left. The size correction (after Kumagai and Oba) uses a static permittivity of 18 to 44 by axis. Of three sites it is on the one that is lowest at a charge of +2, by 0.20 and 0.75 eV in PBEsol. Its other charges were started only there, and on another site its levels may differ.", "In such a compound of Bi, HSE06's gap may be too wide as well as too narrow, and the levels' depths err with it. The edges' error also passes into the formation energies of charged states, and of those with a shallow or localised carrier.", "The remaining notes are on the crystal's structure and ground state.", "With spin–orbit coupling a gap in r²SCAN is usually too narrow, so it needn't be nearer the real one than the gap without."], "caution": "Some of these results are doubtful; see the notes after them.", "values": {"host_band_gap_eV": 4.03, "stable_charges": [2, 0], "further_charges_may_be_stable": true, "transition_levels": [{"charges": "+2/0", "above_valence_band_eV": 1.66, "below_conduction_band_eV": 2.37}], "formation_energy_with_fermi_level_at_valence_band_top_eV": {"+2": -2.35, "+1": -0.46, "0": 0.96}, "formation_energy_with_fermi_level_in_mid_gap_eV": 0.96, "growth_for_these_energies": {"favours_the_defect": "most", "chemical_potentials_from_elements_at_0_K_eV": {"O": -1.66}, "in_equilibrium_with": ["solid Bi₄O₃(BO₃)₂ from the Materials Project", "solid Bi₃B₅O₁₂ from the Materials Project", "solid Bi₂O₂(TeO₃) from the Materials Project"]}, "opposite_growth": {"chemical_potentials_from_elements_at_0_K_eV": {"O": -1.1}, "in_equilibrium_with": ["O₂ gas at 1000 K and 1 bar"], "adds_to_formation_energy_eV": 0.56}, "capture_of_a_carrier": {"charge_before": 2, "captures": "electron", "zero_phonon_line_eV": 2.14, "relaxation_energy_eV": 1.67, "mean_phonon_energy_meV": 40, "huang_rhys_factor": 41.6, "classical_barrier_to_nonradiative_capture_eV": 0.03, "emission_peak_if_radiative_eV": null, "emission_width_at_300_K_eV": null}}, "structure": {"cell": {"a": 8.798, "c": 5.87}, "sites": [["Bi", "6c", 0.0491, 0.3466, 0], ["B", "2a", 0, 0, 0.1851], ["Te", "2b", "1/3", "2/3", 0.5275], ["O", "6c", 0.079, 0.1799, 0.6798], ["O", "6c", 0.1249, 0.5842, 0.7161], ["O", "6c", 0.2141, 0.7538, 0.3395]], "relaxed_in": "r²SCAN", "starting_structure": "a measured one from the Crystallography Open Database"}, "ground_state": {"method": "r²SCAN", "program": "our DFT code", "energy_above_hull_meV_per_atom": 0, "magnetic_order": "none"}, "notes_on_the_results": {"notes": ["Aligned by the mean electrostatic potential, HSE06's valence-band top lies 0.51 eV below r²SCAN's, and its conduction-band bottom 0.21 eV above r²SCAN's, whose gap is 3.31 eV with the supercell's settings. These values leave out spin–orbit coupling, which narrows the ground state's gap by 0.45 eV. Unless it is said below, a deep level stays put while those edges move, so its depth changes by that edge's shift.", "The level (+2/0) takes more than one electron at once (negative U), and there the charge +1 lies 0.24 eV higher.", "At a charge of +2, its nearest Te (at first 1.93 Å away) moves about 0.25 Å outwards, and its nearest Bi (at first 2.23 Å away) moves about 0.3 Å outwards. At a charge of 0, its nearest Te (at first 1.93 Å away) moves about 0.2 Å inwards, and its nearest Bi (at first 2.23 Å away) moves about 0.3 Å outwards.", "At a charge of +2 the defect can capture an electron from the conduction-band bottom, which frees 2.14 eV. The atoms then move, by 5.5 amu^½ Å in mass-weighted distance, and give 1.67 eV to phonons, so the emission peaks at 0.47 eV. Of that relaxation, 0.29 eV is the correction for the cell's size, mostly for the ions' polarisation beyond it. The motion and its forces are only those within the cell. By the forces that set off that motion, the phonons' mean energy is 40 meV, and so the Huang–Rhys factor is 42. That makes the band 0.61 eV wide at half its height in the cold, and 0.76 eV at 300 K. The two states' parabolas cross 0.03 eV up, which is the classical barrier to capture without light. Any error in HSE06's gap passes into these energies. This capture is at the level (+2/+1), 1.89 eV above the valence-band top and 2.14 eV below the conduction-band bottom. That isn't among the levels above, since the state at a charge of +1 misses being stable by 0.24 eV where it comes nearest. In that state, with one unpaired electron and 88% of the atoms' spin on four O and one Te, its nearest Te (at first 1.93 Å away) moves by under 0.05 Å on average, and its nearest Bi (at first 2.23 Å away) moves about 0.3 Å outwards. Stiff modes rule the phonons' mean energy, so the Huang–Rhys factor is a lower bound. By these energies so much of what the capture frees goes to phonons that it would hardly give light, so its peak and width are only for information. The electron is taken from its band's edge, though by this method it first traps itself in this crystal, by 0.74 eV, which would lower the zero-phonon line by as much. In our tests in GaN, this method's emission peaks were 0.15 to 0.9 eV too low.", "No run was made at a negative charge, since the search stops where PBEsol shows no level of the defect's own for more electrons, so such a state isn't ruled out.", "O₂ is taken as no richer than at 1000 K and 1 bar, and all else is at 0 K. With the Fermi level less than 1.18 eV above the valence-band top its energy is below zero, so it would form until it had pushed the Fermi level back.", "The remaining notes are on the crystal's structure and ground state.", "Without spin–orbit coupling, a wide gap in r²SCAN of an oxide of Bi is typically within about 10% of the measured edge of absorption."]}, "run_times": {"this_property": ["Our DFT code, HSE06 single point with band energies (28 atoms, 36 k-points, bands at 4 k-points): 3.6 min on 16 vCPUs (AMD EPYC).", "Our DFT code, r²SCAN single point with band energies (28 atoms, 80 k-points, bands at 4 k-points): 34 s on 4 vCPUs (AMD EPYC).", "Our DFT code, r²SCAN DFPT Γ-point phonons, permittivity and Born charges with their ground state (28 atoms, 36 k-points, further k-points of its own for the field's response): 1.8 min on 16 vCPUs (AMD EPYC).", "pydefect, finite-size charge corrections, 10 runs: 2 to 3 s each on 4 vCPUs, summing to 21 s.", "Its runs, timed or not, include those on the perfect crystal, and any on an element, but not those behind its hull of competing phases."]}}